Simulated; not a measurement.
{"series": "6 layers of WS₂", "what_changes": "the stacking", "about": "These values are gathered from the members' own records, and the series may have further members that aren't given here. A pair of members is compared in the methods that have both. The methods disagree on it if two put it in opposite orders, each by more than any stated margin, and it's otherwise too close to tell if one is within that margin. Signs are counted likewise. A percentage is null where the mean size is within the margin. Agreement between methods doesn't show that they're right.", "quantities": [{"quantity": "the potential's step, in mV", "methods_and_checks": ["Plane-wave PAW DFT in VASP, for free-standing layers with static nuclei, each in its method's own structure. Any values in HSE06 or the RPA are instead single points on the r²SCAN+rVV10 structures. Each layer's type of structure is assumed, and it may never have been made in that form. A stacking's letters are its planes' sites from the bottom, with capitals for the anions and a space between layers. A step is the electrostatic potential in the vacuum above less that below. r²SCAN+rVV10's steps are 10% off measured ones in bilayers and 20% in thicker stacks, for BN and dichalcogenides. It puts MoS₂'s above those of WS₂, MoSe₂ and WSe₂, where the one study of all four puts it lowest. Binding energies and gaps weren't checked against measurements. "], "members": [{"member": "AbA BcB AbA BcB AbA BcB", "r²SCAN+rVV10": -52.6, "LDA": -81.1, "HSE06-D3(BJ)": -47.0}, {"member": "AbA BcB AbA BcB CaC AbA", "r²SCAN+rVV10": -162.9, "LDA": -238.8, "HSE06-D3(BJ)": -146.1}, {"member": "AbA BcB AbA BcB CaC BcB", "r²SCAN+rVV10": -55.3, "LDA": -78.6, "HSE06-D3(BJ)": -49.7}, {"member": "AbA BcB AbA CaC AbA BcB", "r²SCAN+rVV10": -52.4, "LDA": -81.6, "HSE06-D3(BJ)": -46.8}, {"member": "AbA BcB AbA CaC BcB CaC", "r²SCAN+rVV10": 57.7, "LDA": 76.2, "HSE06-D3(BJ)": 52.1}, {"member": "AbA BcB CaC AbA BcB AbA", "r²SCAN+rVV10": -165.5, "LDA": -236.3, "HSE06-D3(BJ)": -148.8}, {"member": "AbA BcB CaC AbA BcB CaC", "r²SCAN+rVV10": -273.2, "LDA": -396.4, "HSE06-D3(BJ)": -245.2}, {"member": "AbA BcB CaC AbA CaC AbA", "r²SCAN+rVV10": -162.9, "LDA": -238.8, "HSE06-D3(BJ)": -146.2}, {"member": "AbA BcB CaC AbA CaC BcB", "r²SCAN+rVV10": -55.2, "LDA": -78.7, "HSE06-D3(BJ)": -49.6}, {"member": "AbA BcB CaC BcB AbA BcB", "r²SCAN+rVV10": -52.4, "LDA": -81.5, "HSE06-D3(BJ)": -46.9}, {"member": "AbA BcB CaC BcB CaC AbA", "r²SCAN+rVV10": -162.6, "LDA": -239.3, "HSE06-D3(BJ)": -145.8}, {"member": "AbA BcB CaC BcB CaC BcB", "r²SCAN+rVV10": -54.9, "LDA": -79.1, "HSE06-D3(BJ)": -49.3}, {"member": "AbA CaC AbA BcB AbA BcB", "r²SCAN+rVV10": -55.2, "LDA": -78.4, "HSE06-D3(BJ)": -49.6}, {"member": "AbA CaC AbA BcB CaC AbA", "r²SCAN+rVV10": -165.2, "LDA": -236.3, "HSE06-D3(BJ)": -148.4}, {"member": "AbA CaC AbA CaC AbA BcB", "r²SCAN+rVV10": -54.9, "LDA": -79.1, "HSE06-D3(BJ)": -49.3}, {"member": "AbA CaC BcB CaC AbA BcB", "r²SCAN+rVV10": -55.2, "LDA": -78.6, "HSE06-D3(BJ)": -49.5}], "agreement": {"margin": 2.0, "all methods": {"on_each_member's_sign": {"agree": 16, "disagree": 0}, "on_each_pair's_order": {"agree": 74, "disagree": 22, "too_close_to_tell": 24}}, "LDA against r²SCAN+rVV10": {"on_each_member's_sign": {"agree": 16, "disagree": 0}, "on_each_pair's_order": {"agree": 74, "disagree": 22, "too_close_to_tell": 24}, "mean_difference": -44.0, "mean_absolute_difference_as_percent_of_the_mean_size": 45.2, "mean_absolute_difference_in_changes_between_members_as_percent_of_their_mean_size": 44.7}, "HSE06-D3(BJ) against r²SCAN+rVV10": {"on_each_member's_sign": {"agree": 16, "disagree": 0}, "on_each_pair's_order": {"agree": 98, "disagree": 0, "too_close_to_tell": 22}, "mean_difference": 9.79, "mean_absolute_difference_as_percent_of_the_mean_size": 10.2, "mean_absolute_difference_in_changes_between_members_as_percent_of_their_mean_size": 10.1}}}, {"quantity": "the binding energy per interface, in meV/Å²"}, {"quantity": "the gap, in eV", "methods_and_checks": ["Plane-wave PAW DFT in VASP, for free-standing layers with static nuclei, each in its method's own structure. Any values in HSE06 or the RPA are instead single points on the r²SCAN+rVV10 structures. Each layer's type of structure is assumed, and it may never have been made in that form. A stacking's letters are its planes' sites from the bottom, with capitals for the anions and a space between layers. A step is the electrostatic potential in the vacuum above less that below. r²SCAN+rVV10's steps are 10% off measured ones in bilayers and 20% in thicker stacks, for BN and dichalcogenides. It puts MoS₂'s above those of WS₂, MoSe₂ and WSe₂, where the one study of all four puts it lowest. Binding energies and gaps weren't checked against measurements. "], "members": [{"member": "AbA BcB AbA BcB AbA BcB", "r²SCAN+rVV10": 1.231, "LDA": 0.934, "HSE06": 1.677}, {"member": "AbA BcB AbA BcB CaC AbA", "r²SCAN+rVV10": 1.209, "LDA": 0.891, "HSE06": 1.646}, {"member": "AbA BcB AbA BcB CaC BcB", "r²SCAN+rVV10": 1.218, "LDA": 0.909, "HSE06": 1.653}, {"member": "AbA BcB AbA CaC AbA BcB", "r²SCAN+rVV10": 1.222, "LDA": 0.915, "HSE06": 1.653}, {"member": "AbA BcB AbA CaC BcB CaC", "r²SCAN+rVV10": 1.188, "LDA": 0.859, "HSE06": 1.611}, {"member": "AbA BcB CaC AbA BcB AbA", "r²SCAN+rVV10": 1.158, "LDA": 0.833, "HSE06": 1.567}, {"member": "AbA BcB CaC AbA BcB CaC", "r²SCAN+rVV10": 1.146, "LDA": 0.811, "HSE06": 1.558}, {"member": "AbA BcB CaC AbA CaC AbA", "r²SCAN+rVV10": 1.192, "LDA": 0.886, "HSE06": 1.596}, {"member": "AbA BcB CaC AbA CaC BcB", "r²SCAN+rVV10": 1.195, "LDA": 0.89, "HSE06": 1.599}, {"member": "AbA BcB CaC BcB AbA BcB", "r²SCAN+rVV10": 1.218, "LDA": 0.911, "HSE06": 1.643}, {"member": "AbA BcB CaC BcB CaC AbA", "r²SCAN+rVV10": 1.223, "LDA": 0.918, "HSE06": 1.63}, {"member": "AbA BcB CaC BcB CaC BcB", "r²SCAN+rVV10": 1.226, "LDA": 0.925, "HSE06": 1.634}, {"member": "AbA CaC AbA BcB AbA BcB", "r²SCAN+rVV10": 1.217, "LDA": 0.909, "HSE06": 1.641}, {"member": "AbA CaC AbA BcB CaC AbA", "r²SCAN+rVV10": 1.178, "LDA": 0.838, "HSE06": 1.603}, {"member": "AbA CaC AbA CaC AbA BcB", "r²SCAN+rVV10": 1.229, "LDA": 0.929, "HSE06": 1.673}, {"member": "AbA CaC BcB CaC AbA BcB", "r²SCAN+rVV10": 1.214, "LDA": 0.898, "HSE06": 1.646}], "agreement": {"margin": 0.01, "all methods": {"on_each_member's_sign": {"agree": 16, "disagree": 0}, "on_each_pair's_order": {"agree": 73, "disagree": 7, "too_close_to_tell": 40}}, "LDA against r²SCAN+rVV10": {"on_each_member's_sign": {"agree": 16, "disagree": 0}, "on_each_pair's_order": {"agree": 81, "disagree": 0, "too_close_to_tell": 39}, "mean_difference": -0.313, "mean_absolute_difference_as_percent_of_the_mean_size": 26.0, "mean_absolute_difference_in_changes_between_members_as_percent_of_their_mean_size": 51.1}, "HSE06 against r²SCAN+rVV10": {"on_each_member's_sign": {"agree": 16, "disagree": 0}, "on_each_pair's_order": {"agree": 78, "disagree": 3, "too_close_to_tell": 39}, "mean_difference": 0.423, "mean_absolute_difference_as_percent_of_the_mean_size": 35.1, "mean_absolute_difference_in_changes_between_members_as_percent_of_their_mean_size": 58.5}}}]}